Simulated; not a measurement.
{"formula": "La3MnAl3Sn2", "space_group": "P-62m", "property": "electric field gradients and quadrupole couplings", "method": {"name": "r²SCAN", "program": "dft", "known_error": "In our tests on 74 crystals, none a known magnet or with a U, 83 quadrupole couplings lay typically 10% from the measured ones, but small ones can be far off, and in four salts with nearly degenerate d orbitals Fe's Mössbauer splittings were mostly 1.6 to 3 times too large."}, "notes": ["The gradients are for atoms at rest. Vzz is the tensor's principal value of largest size. A coupling is the size of eQVzz/h, for the isotope's tabulated quadrupole moment Q (Stone, IAEA, INDC(NDS)-0833, 2021).", "Spin–orbit coupling is left out, which can move the gradients at and beside Sn. In our tests it moved some heavy elements' by next to nothing, and Bi's in Bi₂Se₃ by over half.", "The gradients are those of the magnetic state, whose order, uneven filling of the orbitals or slight distortion can give a site a gradient or an asymmetry that the structure's symmetry forbids. Where it makes a site's atoms differ, the largest is given. An NQR line leaves out the hyperfine field of that order, which would split it.", "The remaining notes are on the crystal's structure and ground state.", "r²SCAN can give a metal moments that are too large, or that the real one lacks, and can choose the wrong order."], "caution": "Some of these results are doubtful; see the notes after them.", "structure": {"cell": {"a": 7.556, "c": 4.569}, "sites": [["La", "3f", 0.3968, 0, 0], ["Mn", "1a", 0, 0, 0], ["Al", "3g", 0.7805, 0, 0.5], ["Sn", "2d", "1/3", "2/3", 0.5]], "relaxed_in": "r²SCAN", "starting_structure": "a guess, made by putting other elements into a known structure and scaling its cell"}, "values": {"sites": {"La": {"Vzz_1e21_V_per_m2": 7.46, "asymmetry": 0.71, "isotope": "139La", "quadrupole_coupling_size_MHz": 37.1, "highest_NQR_line_MHz": 7.53}, "Mn": {"Vzz_1e21_V_per_m2": -3.79, "asymmetry": 0.0, "isotope": "55Mn", "quadrupole_coupling_size_MHz": 30.2, "highest_NQR_line_MHz": 9.07}, "Al": {"Vzz_1e21_V_per_m2": -1.76, "asymmetry": 0.24, "Vzz_axis": "along c", "isotope": "27Al", "quadrupole_coupling_size_MHz": 6.24, "highest_NQR_line_MHz": 1.85}, "Sn": {"Vzz_1e21_V_per_m2": -18.2, "asymmetry": 0.0}}}, "ground_state": {"method": "r²SCAN", "program": "dft", "energy_above_hull_meV_per_atom": 61, "magnetic_order": "antiferromagnetic"}, "notes_on_the_results": {"notes": ["By Löwdin's projections, Al's p orbital along the axis of Vzz holds 0.89 electrons, and the two across it 0.69 each on average. These counts move charge from anions to cations, so they compare only between sites with like neighbours, and to about 0.03 electron. In our tests an imbalance of under 0.2 electron followed the gradient poorly.", "At La, Mn and Sn, a coarser mesh of k-points may change the gradient by up to a quarter, or by 0.04 × 10²¹ V/m² where it is small."]}, "run_times": {"this_property": ["r²SCAN single point with electric field gradients, 2 runs (18 atoms, spin-polarised): 47 s (294 k-points) and 63 s (567 k-points) on 16 vCPUs (Intel Xeon).", "r²SCAN single point (18 atoms, 294 k-points, spin-polarised): 87 s on 16 vCPUs (Intel Xeon).", "Together these used 53 vCPU-minutes."]}}